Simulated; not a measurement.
{"formula": "SrCoF4", "space_group": "I4/mcm", "property": "magnetic ground state among collinear orders", "method": {"name": "r²SCAN+U (U = 2.3 eV on Co)", "program": "dft", "known_error": "On oxides and halides with a U in our tests, it told rightly whether a magnet has a net moment or is an antiferromagnet in 158 of 184, missed measured ordered moments by 0.3 μB on average, and gave an order to 10 of 11 that really have none. Its competing phases and elements may have used any of our builds. Put on one zero, their energies agreed within 0.13 meV per atom in nine of ten, but about one magnetic run in fifty ended in another state."}, "notes": ["The moments are spins alone, and a site's is that within a sphere whose radius is about 0.4 of its atom's shortest bond.", "In our tests on five chlorides and bromides, the gap in r²SCAN with a U was up to 1.5 eV too narrow. We have tested no fluoride, whose gap may be several eV too narrow."], "caution": "Some of these results are doubtful; see the notes after them.", "values": {"magnetic_order": "antiferromagnetic", "kind_of_order_is_decided_in_this_method": true, "net_moment_μB_per_formula_unit": 0.0, "site_moments_μB": {"Co": [2.6, -2.6]}, "list_of_orders": [{"order": "spins opposed in all of the Co–Co pairs at 3.96 Å and none at 5.45 Å", "energy_meV_per_magnetic_atom": -0.8}, {"order": "the ground state's order (spins opposed in all of the Co–Co pairs at 3.96 Å and all at 5.45 Å)", "energy_meV_per_magnetic_atom": -0.7}, {"order": "spins opposed in half of the Co–Co pairs at 3.96 Å and all at 5.45 Å", "energy_meV_per_magnetic_atom": -0.4}, {"order": "spins opposed in half of the Co–Co pairs at 3.96 Å and none at 5.45 Å", "energy_meV_per_magnetic_atom": -0.4}, {"order": "parallel spins", "energy_meV_per_magnetic_atom": 0}]}, "structure": {"cell": {"a": 5.596, "c": 10.892}, "sites": [["Sr", "4a", 0, 0, 0.25], ["Co", "4d", 0, 0.5, 0], ["F", "16l", 0.185, 0.685, 0.1217]], "relaxed_in": "r²SCAN+U (U = 2.3 eV on Co)", "starting_structure": "a calculated one from the Alexandria database"}, "ground_state": {"method": "r²SCAN+U", "program": "dft", "energy_above_hull_meV_per_atom": 69}, "notes_on_the_results": {"notes": ["By their coarse meshes of k-points, the list's energies can be several meV off.", "The lowest orders that were compared lie within 1 meV per magnetic atom of each other, so in this method the crystal would order only below about 10 K, if at all, unless other pairs of spins couple more strongly.", "Another structure of this formula, one built by analogy with a form of BaCoF₄, in space group Cmc2_1, lies 40 meV per atom below the crystal.", "Spins are opposed in all of the Co–Co pairs at 3.96 Å and in all at 5.45 Å. The spins form alternating (101) layers, 2.5 Å apart.", "This is the lowest state found from eight collinear starts. The list's distances and energies, per Co, are from rougher runs with fewer k-points, on the structure relaxed from parallel spins. With the full k-points, and relaxed only where that promised a gain, this state lies 0.7 meV per Co below parallel spins. Relaxing this order promised next to no gain, so its structure is the one to which the parallel start relaxed. The order that is lowest in the list has no final run to set against this one, so the pattern of the opposed spins is in doubt. The list leaves out further states, from −0.4 up.", "The electrons with a U may settle in several states, and this is the lowest that a search found in this cell. A run that starts from free atoms' orbitals, with high parallel spins, ends instead in another insulating state. That lies 12 meV per atom above the lowest state that a search of the orbitals finds, with both on a starting guess that a learned potential had relaxed and DFT hadn't."]}}